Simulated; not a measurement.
{"formula": "CoAuAl2", "space_group": "P4/mmm", "property": "Mössbauer parameters", "of": {"nucleus": "197Au"}, "method": {"name": "r²SCAN", "program": "dft", "known_error": "Those of linear gold(I) were 11 to 38% too small, and those of square-planar gold(III) up to 1.9 mm/s off, most of all where the measured one is near zero. These runs use the DFT code's usual PAW data, as the ground state did."}, "notes": ["The hyperfine field rests on the calculated magnetic order, leaves out its orbital and dipolar parts, which can be as large, and isn't given as a value. It has hardly been tested at this nucleus, and may be several times off.", "Spin–orbit coupling is left out, which can move the gradients at and beside Au. In our tests it moved some heavy elements' by next to nothing, and Bi's in Bi₂Se₃ by over half.", "The gradients are those of the magnetic state, whose order, uneven filling of the orbitals or slight distortion can give a site a gradient or an asymmetry that the structure's symmetry forbids.", "The line was fitted to shifts from −1.47 to +2.45 mm/s, so one outside that range may be further off.", "The remaining notes are on the crystal's structure and ground state.", "r²SCAN puts the magnetic metals Cr, Fe and Co too low in energy beside many of their compounds, so one that has been made can seem unstable, most of all where that element is among its competing phases.", "r²SCAN can give a metal moments that are too large, or that the real one lacks, and can choose the wrong order."], "structure": {"cell": {"a": 3.023, "c": 6.007}, "sites": [["Co", "1a", 0, 0, 0], ["Au", "1b", 0, 0, 0.5], ["Al", "2h", 0.5, 0.5, 0.2192]], "relaxed_in": "r²SCAN", "starting_structure": "a calculated one from the Alexandria database"}, "values": {"sites": {"Au": {"isomer_shift_mm_per_s": null, "quadrupole_splitting_mm_per_s": -1.29, "Vzz_1e21_V_per_m2": -12.2, "asymmetry": 0.01, "Vzz_axis": "along c (towards a neighbouring Co)", "contact_hyperfine_field_T": null}}}, "ground_state": {"method": "r²SCAN", "program": "dft", "energy_above_hull_meV_per_atom": 60, "magnetic_order": "antiferromagnetic"}, "notes_on_the_results": {"notes": ["The parameters are for atoms at rest. Velocities are for the γ ray of 77.3 keV. The splitting has the sign of eQVzz, for the ground level's tabulated quadrupole moment Q of +547 mb (Stone, IAEA, INDC(NDS)-0833, 2021).", "At Au the isomer shift comes out as +3.06 mm/s.", "At Au the calculation gives a contact hyperfine field of zero.", "By Löwdin's projections in the DFT code, Au's d orbitals hold 9.58 electrons, and dxy + dx²−y² − (dxz + dyz)/2 − dz² is +0.03, with z along the axis of Vzz. These counts move charge from anions to cations, so they compare only between sites with like neighbours, and to about 0.03 electron. A positive imbalance makes Vzz more positive, but uneven p orbitals, which aren't counted, often outweigh it.", "The isomer shift is against a source in Pt, from the density at the nucleus by a straight line that is fitted to the measured shifts of 12 sites. It misses those by nearly a fifth of their range, so the shift isn't given as a value.", "The remaining notes are on the crystal's structure and ground state.", "The crystal's relaxation began in space group Pmma with 8 atoms in the primitive cell, and ended within 0.03 Å of the higher symmetry of space group P4/mmm."]}, "run_times": {"this_property": ["r²SCAN single point with electric field gradients (16 atoms, 840 k-points, spin-polarised): 37 s on 16 vCPUs (AMD EPYC).", "r²SCAN single point with electric field gradients on a coarser k-mesh as a check (16 atoms, 396 k-points, spin-polarised): 2.8 min on 4 vCPUs (Intel Xeon).", "r²SCAN single point (16 atoms, 392 k-points, spin-polarised): 41 s on 16 vCPUs (Intel Xeon).", "Together these used 32 vCPU-minutes."]}}